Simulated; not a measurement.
{"reaction": "SiMe2(NMe2)2 + HF → SiMeF(NMe2)2 + CH4", "what": "Exchange of Me in bis(dimethylamino)dimethylsilane with HF, in the gas", "ligands": {"Me": "methyl", "NMe2": "dimethylamido"}, "about": "Each species is calculated as one uncharged molecule in vacuum, in its lowest form found, whatever its form in a real solid, liquid or vapour. Molecules are chosen to fill series, and some have never been made.", "series": ["Exchange of Me in SiMe2Z2 with HF, in the gas", "Exchange of Me in SiMe2(NMe2)2 with a co-reactant, in the gas"], "method": {"program": "The DFT code, in Gaussian basis sets, with all electrons and scalar relativity (X2C).", "structures": "Shapes, conformers and spins were searched with the learned potential OrbMol-v2. The lowest few of each spin were then relaxed in PBE0-D3(BJ), which also gave the harmonic vibrations. That used x2c-TZVPPall on C and H, and the energies' basis on other atoms.", "energies": "Single points on those structures, each with a search for lower electronic states, in x2c-TZVPPall (quadruple zeta from K on) with added diffuse functions, and with no counterpoise correction. Open shells are unrestricted, and so is a singlet where that lowers it. Each species has the spin that is lowest in ωB97M-V, which is the main method. ωB97M(2) is a double hybrid.", "CCSD(T)": "On restricted Hartree–Fock orbitals, in x2c-TZVPPall, plus MP2's change on going to x2c-QZVPPall with added diffuse functions. Hf to Hg instead have cc-pwCVTZ-PP and cc-pwCVQZ-PP, with core potentials. The valence is correlated, with any shells just under it, and the rest is frozen. It isn't extrapolated to a complete basis.", "thermal_terms": "An ideal gas at 1 bar, of rigid rotors with PBE0-D3(BJ)'s unscaled harmonic vibrations. The entropy of modes under about 100 cm⁻¹ is damped by Grimme's formula. Only one conformer counts, so entropies and free energies of floppy molecules are rough. All the methods share these terms, and the spin–orbit shift.", "charges_and_bond_orders": "Intrinsic charges and spin populations come from the DFT code's own form of intrinsic atomic orbitals, and bond orders are Wiberg–Mayer indices in similar orbitals.", "spin_orbit_coupling": "Only degenerate radicals' first-order lowering is counted, from their PBE0 orbitals, or for a free atom from the DFT code's built-in PBE atom."}, "check_against_measurements": "On 30 measured exchange enthalpies (nearly all the mean, per ligand, of replacing all of a centre's halides, methyls or hydrides with HF or water), ωB97M-V is off by a mean of 5 kJ/mol (11%), and passes the marks that were set beforehand. Its changes between like molecules are 19% off, and 58 of the 58 clear ones have the right sign. The other methods' mean errors are PBE0-D3(BJ) 15% on 32, r²SCAN-D4 10% on 32, ωB97M(2) 9.7%, CCSD(T) 7.6%. Cases that the two ωB97M functionals were probably fitted to don't count for those.", "check_of_the_search": "Of 139 random reactions that were searched again, with 2.5 times the effort and other random starts, 0 of 263 species and 2 of 32 saddles came out over 4 kJ/mol lower. The largest fall in a barrier was 41 kJ/mol (13%). The reaction enthalpies moved by a mean of 0.1 kJ/mol (0.04%). That leaves out 1 whose repeat hadn't ended.", "products_less_reactants": {"enthalpy_at_298_K_kJ_per_mol": {"ωB97M-V": -165.2, "PBE0-D3(BJ)": -156.1, "r²SCAN-D4": -170.7, "ωB97M(2)": -165.4, "CCSD(T)": -165.9}, "agreement": "The 5 values agree on its sign. They span 15 kJ/mol, or 9% of ωB97M-V's.", "its_parts_kJ_per_mol": {"ωB97M-V electronic energy": -169.1, "spin–orbit shift": 0.0, "PBE0-D3(BJ) zero-point energy": 5.4, "heating to 298 K": -1.5}, "PBE0-D3(BJ)_entropy_at_298_K_J_per_mol_K": 2, "ωB97M-V_Gibbs_energy_at_1_bar_kJ_per_mol": {"298 K": -166, "500 K": -166, "700 K": -165}, "D3(BJ)_dispersion's_part_of_PBE0's_value_kJ_per_mol": 7.7}, "barrier": {"path": "One step, in the reactant's spin, in which one molecule of the co-reactant binds to the centre, and passes a hydrogen to the leaving ligand's donor atom. No other mechanism was searched, and one may be faster. Any complex of the two reactants isn't calculated here. Where a Lewis acid meets a base such as NH3 or H2O, the barrier from their complex can be higher by 100 kJ/mol or more.", "search": "It's the lowest found in 32 tries with the learned potential OrbMol-v2, refined in PBE0-D3(BJ). Only the potential's own saddle, which lies close by, was followed downhill to both sides.", "check_against_measurements": "This kind of step is unchecked, as the check had no such case. A check on 9 measured activation energies (of β-hydride elimination from alkyls of B, Al and Ga, and of the decay of SiH4, Si2H6 and GeH4) missed its marks, as only 5 gave a saddle in PBE0. With ωB97M-V added for such saddles, 9 of the same cases give one, and ωB97M-V is off by a mean of 10 kJ/mol (6.3%), and most on Si2H6, whose saddle lies under its products. Its changes between like molecules are 83% off, and too few are clear for a verdict.", "from_the_separate_reactants_to_the_saddle_without_tunnelling": {"enthalpy_at_298_K_kJ_per_mol": {"ωB97M-V": 130.6, "PBE0-D3(BJ)": 128.5, "r²SCAN-D4": 114.6, "ωB97M(2)": 138.0, "CCSD(T)": 143.7}, "agreement": "The 5 values agree on its sign. They span 29 kJ/mol, or 22% of ωB97M-V's.", "its_parts_kJ_per_mol": {"ωB97M-V electronic energy": 135.3, "spin–orbit shift": 0.0, "PBE0-D3(BJ) zero-point energy": 2.1, "heating to 298 K": -6.8}, "PBE0-D3(BJ)_entropy_at_298_K_J_per_mol_K": -157, "ωB97M-V_Gibbs_energy_at_1_bar_kJ_per_mol": {"298 K": 177, "500 K": 209, "700 K": 240}, "D3(BJ)_dispersion's_part_of_PBE0's_value_kJ_per_mol": -8.5}, "saddle_in_PBE0-D3(BJ)": {"imaginary_wavenumber_cm⁻¹": 854, "breaking": [{"bond": "F–H", "length_Å": 1.205, "order": 0.3}, {"bond": "Si–C", "length_Å": 2.175, "order": 0.39}], "forming": [{"bond": "C–H", "length_Å": 1.308, "order": 0.45}, {"bond": "Si–F", "length_Å": 2.104, "order": 0.21}], "moving_hydrogen's_intrinsic_charge_e": 0.34, "centre's_intrinsic_charge_e": 1.45, "atoms_Å": "Si 0.000 0.000 0.000; C 1.770 0.180 0.549; H 1.899 1.047 1.199; H 2.388 0.300 -0.340; H 2.130 -0.706 1.075; C -0.869 -1.982 0.221; H -0.609 -2.119 1.269; H -1.897 -1.639 0.118; H -0.827 -2.975 -0.250; C -0.466 0.360 2.725; N -0.915 0.563 1.371; C -2.349 0.689 1.313; H 0.618 0.276 2.777; H -0.896 -0.549 3.175; H -0.764 1.202 3.362; H -2.687 0.772 0.280; H -2.686 1.583 1.852; H -2.858 -0.174 1.771; C -0.839 0.542 -2.663; N -0.676 0.915 -1.279; C -0.993 2.312 -1.073; H -1.858 0.780 -2.994; H -0.147 1.092 -3.313; H -0.661 -0.517 -2.814; H -2.038 2.526 -1.336; H -0.838 2.600 -0.035; H -0.361 2.949 -1.705; F 0.857 -1.268 -1.444; H 0.046 -1.722 -0.677"}}, "rates": {"method": "Transition-state theory for this one path, with no tunnelling or recrossing, for a free precursor molecule in 100 Pa of the co-reactant. It's capped where the step or its reverse would outrun the collisions of hard spheres 5 Å across. Where the two bind by over about 90 kJ/mol, most of the precursor can be held as their complex, and reacts more slowly than this. It's the forward rate alone, in the high-pressure limit, so a small molecule at a reactor's pressure can be far slower, and a surface far faster. The rates aren't checked against measurements, and an error of 10 kJ/mol changes one 8-fold at 300 °C. The methods share their entropies, whose error can be tenfold too, and isn't in the spread.", "200 °C": {"log10_of_the_rate_per_s": {"ωB97M-V": -12.6, "PBE0-D3(BJ)": -12.4, "r²SCAN-D4": -10.8, "ωB97M(2)": -13.4, "CCSD(T)": -14.0}, "spread_across_methods_in_powers_of_ten": 3.2, "in_ωB97M-V": {"set_by": "the saddle", "ΔH_kJ_per_mol": 129, "log10_of_the_prefactor_of_exp(−ΔH/RT)_per_s": 1.7}}, "300 °C": {"log10_of_the_rate_per_s": {"ωB97M-V": -10.0, "PBE0-D3(BJ)": -9.8, "r²SCAN-D4": -8.5, "ωB97M(2)": -10.7, "CCSD(T)": -11.2}, "spread_across_methods_in_powers_of_ten": 2.6, "in_ωB97M-V": {"set_by": "the saddle", "ΔH_kJ_per_mol": 129, "log10_of_the_prefactor_of_exp(−ΔH/RT)_per_s": 1.8}}, "400 °C": {"log10_of_the_rate_per_s": {"ωB97M-V": -8.2, "PBE0-D3(BJ)": -8.0, "r²SCAN-D4": -6.9, "ωB97M(2)": -8.7, "CCSD(T)": -9.2}, "spread_across_methods_in_powers_of_ten": 2.3, "in_ωB97M-V": {"set_by": "the saddle", "ΔH_kJ_per_mol": 129, "log10_of_the_prefactor_of_exp(−ΔH/RT)_per_s": 1.9}}}, "species": [{"species": "SiMe2(NMe2)2", "name": "bis(dimethylamino)dimethylsilane", "formula": "C6H18N2Si", "spin": "singlet", "starts_relaxed": {"by the learned potential": 32, "by DFT, until clearly higher": 1}, "in_PBE0-D3(BJ)": {"bonds_to_the_centre": [{"ligand": "Me", "count": 2, "distances_Å": {"Si–C": 1.873}, "bond_order": 0.84, "relaxed_force_constant_N_per_m": 280, "ligand's_intrinsic_charge_e": -0.32}, {"ligand": "NMe2", "count": 2, "distances_Å": {"Si–N": 1.725}, "bond_order": 0.84, "relaxed_force_constant_N_per_m": 393, "ligand's_intrinsic_charge_e": -0.36}], "angles_degrees": {"C–Si–C": [109], "C–Si–N": [108, 114], "N–Si–N": [106]}, "centre's_charge_e": {"intrinsic": 1.36, "Bader": 3.01}, "dipole_moment_D": 0.07, "highest_filled_level_eV": -5.99, "orbital_gap_eV": 5.73, "zero_point_energy_kJ_per_mol": 628.7, "entropy_at_298_K_J_per_mol_K": 477, "strongest_harmonic_infrared_bands_[cm⁻¹,km/mol]": [[1022, 224], [1241, 133], [1327, 146], [2971, 428], [3013, 203]], "atoms_Å": "Si 0.000 0.000 0.000; C 1.842 0.136 0.307; H 2.139 1.159 0.547; H 2.374 -0.159 -0.602; H 2.187 -0.516 1.112; C -0.422 -1.795 -0.328; H -0.202 -2.379 0.570; H -1.482 -1.927 -0.557; H 0.159 -2.224 -1.147; C -0.241 0.728 2.696; N -0.808 0.657 1.376; C -2.242 0.797 1.371; H 0.846 0.664 2.657; H -0.602 -0.078 3.353; H -0.500 1.678 3.180; H -2.620 0.770 0.348; H -2.544 1.755 1.814; H -2.743 0.002 1.943; C -0.714 0.389 -2.682; N -0.542 0.919 -1.356; C -0.459 2.358 -1.331; H -1.619 0.799 -3.150; H 0.130 0.631 -3.346; H -0.819 -0.695 -2.658; H -1.364 2.810 -1.757; H -0.362 2.712 -0.304; H 0.398 2.738 -1.908"}}, {"species": "HF", "name": "hydrogen fluoride", "formula": "HF", "smiles": "F", "spin": "singlet"}, {"species": "SiMeF(NMe2)2", "name": "bis(dimethylamino)fluoro(methyl)silane", "formula": "C5H15FN2Si", "spin": "singlet", "starts_relaxed": {"by the learned potential": 32, "by DFT, until clearly higher": 1}, "in_PBE0-D3(BJ)": {"bonds_to_the_centre": [{"ligand": "Me", "count": 1, "distances_Å": {"Si–C": 1.857}, "bond_order": 0.83, "relaxed_force_constant_N_per_m": 298, "ligand's_intrinsic_charge_e": -0.32}, {"ligand": "F", "count": 1, "distances_Å": {"Si–F": 1.612}, "bond_order": 0.62, "relaxed_force_constant_N_per_m": 464, "ligand's_intrinsic_charge_e": -0.57}, {"ligand": "NMe2", "count": 2, "distances_Å": {"Si–N": 1.702}, "bond_order": 0.88, "relaxed_force_constant_N_per_m": 453, "ligand's_intrinsic_charge_e": -0.34}], "angles_degrees": {"C–Si–F": [105], "C–Si–N": [110, 116], "F–Si–N": [104, 113], "N–Si–N": [108]}, "centre's_charge_e": {"intrinsic": 1.59, "Bader": 3.12}, "dipole_moment_D": 1.78, "highest_filled_level_eV": -6.33, "orbital_gap_eV": 6.07, "zero_point_energy_kJ_per_mol": 541.4, "entropy_at_298_K_J_per_mol_K": 466, "strongest_harmonic_infrared_bands_[cm⁻¹,km/mol]": [[1034, 314], [1340, 165], [2984, 221], [2993, 150], [3025, 181]], "atoms_Å": "Si 0.000 0.000 0.000; C -1.841 0.165 -0.179; H -2.375 -0.427 0.567; H -2.194 -0.127 -1.170; H -2.113 1.213 -0.030; F 0.620 0.930 -1.162; C -0.351 -2.668 -0.717; N 0.461 -1.634 -0.127; C 1.822 -2.051 0.115; H -1.375 -2.326 -0.860; H 0.038 -2.986 -1.694; H -0.382 -3.554 -0.071; H 2.327 -2.347 -0.813; H 2.392 -1.239 0.568; H 1.852 -2.910 0.798; C 0.598 -0.073 2.684; N 0.686 0.633 1.431; C 1.089 2.010 1.575; H -0.132 0.385 3.366; H 0.301 -1.109 2.517; H 1.567 -0.080 3.199; H 1.159 2.494 0.602; H 2.074 2.078 2.054; H 0.384 2.582 2.195"}}, {"species": "CH4", "name": "methane", "formula": "CH4", "smiles": "C", "spin": "singlet"}], "run_times": ["search over shapes, conformers and spins, with the learned potential OrbMol-v2, 4 runs (2 to 27 atoms): 10 to 210 s each on 4 vCPUs (AMD EPYC).", "PBE0-D3(BJ) relaxations and vibrations, in the DFT code, 2 runs (24 to 27 atoms): 72 to 85 s each on 8 vCPUs (AMD EPYC).", "single points in four functionals, with PBE0's charges and bond orders, in the DFT code, 2 runs (24 to 27 atoms): 80 to 93 s each on 8 vCPUs (AMD EPYC).", "PBE0-D3(BJ) relaxations and vibrations, in the DFT code, 2 runs (2 to 5 atoms): 4 to 7 s each on 4 vCPUs (AMD EPYC).", "single points in four functionals, with PBE0's charges and bond orders, in the DFT code, 2 runs (2 to 5 atoms): 9 to 14 s each on 4 vCPUs (AMD EPYC).", "CCSD(T) in a triple-zeta basis, and MP2 in a quadruple-zeta one, in the DFT code, 2 runs (24 to 27 atoms): 279 to 379 s each on 32 vCPUs (AMD EPYC).", "CCSD(T) in a triple-zeta basis, and MP2 in a quadruple-zeta one, in the DFT code, 2 runs (2 to 5 atoms): 3 to 5 s each on 4 vCPUs (AMD EPYC).", "search for the saddle point, with the learned potential OrbMol-v2 (29 atoms): 388 s on 4 vCPUs (Intel Xeon).", "PBE0-D3(BJ) saddle search and vibrations, in the DFT code (29 atoms): 58 s on 16 vCPUs (AMD EPYC).", "single points in four functionals, with PBE0's charges and bond orders, in the DFT code (29 atoms): 62 s on 16 vCPUs (AMD EPYC).", "CCSD(T) in a triple-zeta basis, and MP2 in a quadruple-zeta one, in the DFT code (29 atoms): 29 s on one H200."]}